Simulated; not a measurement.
{"formula": "K3Ba2PuO6", "space_group": "C2/m", "property": "refractive index and optical absorption", "method": {"name": "r²SCAN by independent particles, moved to HSE06's gap, without excitons, local fields, phonons or spin–orbit coupling", "program": "dft", "known_error": "We have no test on magnets, and in our tests on 54 other crystals with direct gaps over 1.2 eV, it missed the refractive index measured below the gap by 3% on average."}, "notes": ["Spin–orbit coupling, which is left out, splits a partly filled f shell, and may change the gap and this spectrum markedly.", "The onsets share the error of HSE06's gap. We have no test on such magnets, and in our tests on four magnetic dioxides of actinides HSE06 missed the measured gap by 0.3 eV on average.", "The remaining notes are on the crystal's structure and ground state.", "A partly filled 5f shell has several states in r²SCAN, and a calculation can end in one that is up to 0.1 eV per atom above the lowest, with another gap and another ranking of the magnetic orders.", "r²SCAN puts the filled 5f levels of plutonium too high and the empty ones too low, so the real gap may be much wider than r²SCAN's, as it was by 1.5 to 2 eV in our tests of three dioxides.", "r²SCAN can choose the wrong magnetic order, or give one to a crystal that really has none."], "caution": "Some of these results are doubtful; see the notes after them.", "values": {"refractive_index_at_long_wavelengths": 1.81, "electronic_permittivity": 3.29, "refractive_index_at_589_nm": 1.85, "refractive_index_at_589_nm_by_polarisation": {"nearly perpendicular to the ab plane": 1.81, "at 11° from a": 1.87, "at 11° from b": 1.87}, "birefringence_at_long_wavelengths": 0.057, "birefringence_at_589_nm": 0.062, "abbe_number": 34, "onset_of_direct_absorption_at_1_per_μm_eV": 3.78, "onset_above_band_gap_eV": 0.7, "onset_of_direct_absorption_at_10_per_μm_eV": 5.15, "direct_absorption_at_589_nm_per_μm": 0, "efficiency_of_an_ideal_solar_cell_0.5_μm_thick_by_direct_absorption_percent": 0.4}, "structure": {"cell": {"a": 6.551, "b": 11.392, "c": 6.543, "beta": 109.73}, "sites": [["K", "2a", 0, 0, 0], ["K", "4g", 0, 0.3426, 0], ["Ba", "4h", 0, 0.1674, 0.5], ["Pu", "2d", 0, 0.5, 0.5], ["O", "4i", 0.2874, 0, 0.6921], ["O", "8j", 0.2033, 0.3625, 0.6979]], "relaxed_in": "r²SCAN", "starting_structure": "a calculated one from the Alexandria database"}, "ground_state": {"method": "r²SCAN", "program": "dft", "energy_above_hull_meV_per_atom": 0, "magnetic_order": "antiferromagnetic"}, "notes_on_the_results": {"notes": ["Every transition is moved up by 1.77 eV, which makes the least direct gap 3.12 eV, as in HSE06. The band gap in HSE06 is 3.08 eV, and without phonons nothing is absorbed between the two.", "The transition across r²SCAN's least direct gap is forbidden or nearly so: its Kane energy 2|p|²/m is under 0.01 eV. No transition at that point up to 3.0 eV higher has a mean Kane energy of 1 eV.", "Direct absorption that is under 1 per μm, but can still matter in a thick piece, begins at the least direct gap of 3.12 eV.", "Some polarisation reaches 1 per μm at 3.76 eV, and each has done so by 4.34 eV. But they don't all reach it at once until 4.51 eV.", "Up to 10 eV, the mean ε₂, smoothed by 0.1 eV, has peaks of 0.80 at 5.2 eV, 4.3 at 6.6 eV and 3.1 at 7.6 eV.", "Sunlight (AM1.5G) offers 1.4 mA/cm² above the band gap of 3.08 eV, of which a film 500 nm thick on a mirror, with no reflection at its front, absorbs 0.1. With only the radiative loss of a perfect absorber with that gap, a film's efficiency would be 0.4%. That is as uncertain as the absorption near the edge.", "The shift exceeds the gap that it corrects, so the strength of the absorption near the edge is uncertain. Where that absorption is strong, the index is uncertain too, even at long wavelengths. In a magnet one shift for all transitions is crude, and those within an ion's own shell, which colour many such crystals, are missing. With Pu, spin–orbit coupling could lower the edge by anything from almost nothing to about 1.2 eV, and no value from this spectrum is corrected for that. If p, d or f levels of Pu form a band edge, spin–orbit coupling mixes them, which can brighten a weak or forbidden transition, though not one that parity forbids, and can shrink the spread between polarisations. r²SCAN misplaces the f levels of Pu, so the transitions from or to them are unreliable.", "The remaining notes are on the crystal's structure and ground state.", "The ground state's moments on plutonium are the spins alone, without the orbital moments that spin–orbit coupling brings. The real moments on plutonium, and their order, may be quite different, or they may vanish."]}, "run_times": {"this_property": ["HSE06 single point with band energies, 2 runs (24 atoms, 18 k-points, bands at 6 k-points, spin-polarised): 60 to 62 min each on 16 vCPUs (Intel Xeon).", "PBEsol+U single point, 2 runs (24 atoms, 8 k-points, spin-polarised): 56 to 65 s each on 4 vCPUs (Intel Xeon).", "PBEsol+U single point (24 atoms, 8 k-points, spin-polarised): 76 s on 16 vCPUs (Intel Xeon).", "PBEsol+U search for the lowest filling of the orbitals (24 atoms, 8 k-points, spin-polarised, light settings): 9.7 min on 4 vCPUs (Intel Xeon).", "r²SCAN single point with independent-particle optics, 2 runs (24 atoms, 90 k-points, spin-polarised): 12 min (1 k-point for the optics, 78 empty bands) and 36 min (134 empty bands, k·p interpolation between the k-points) on 32 vCPUs (Intel Xeon).", "Together these used 59 vCPU-hours."]}}